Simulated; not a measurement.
{"formula": "Sr4HfP4", "space_group": "P-43n", "property": "spin–orbit splittings at the band edges", "method": {"name": "r²SCAN with spin–orbit coupling", "program": "dft", "known_error": "In our tests on 11 semiconductors with no atom heavier than tellurium, r²SCAN's split-off energies were typically 5% under the measured ones (in Carrier and Wei, arXiv:cond-mat/0403409), while its gaps are usually too narrow, and its spin splittings have had only one test against measurement (Sakano et al., arXiv:1205.3005)."}, "notes": ["The bands, and so the gap, were made self-consistent with spin–orbit coupling, with no atom moved.", "The remaining notes are on the crystal's structure and ground state.", "The gap in r²SCAN+rVV10 is typically 20 to 30% too narrow, by our tests."], "structure": {"cell": {"a": 12.745}, "sites": [["Sr", "8e", 0.1504, 0.1504, 0.1504], ["Sr", "24i", 0.0918, 0.3501, 0.8607], ["Hf", "2a", 0, 0, 0], ["Hf", "6c", 0.25, 0.5, 0], ["P", "8e", 0.3882, 0.3882, 0.3882], ["P", "24i", 0.1103, 0.357, 0.6181]], "relaxed_in": "r²SCAN+rVV10", "starting_structure": "a guess, made by putting other elements into another crystal's structure, and relaxing or resizing it with learned potentials"}, "values": {"r²SCAN_gap_without_the_coupling_eV": 1.88, "r²SCAN_gap_with_the_coupling_eV": 1.87, "valence_top_at": "Γ", "conduction_bottom_at": "Γ", "valence_spin_splitting_meV": 0, "conduction_spin_splitting_meV": 0}, "ground_state": {"method": "r²SCAN+rVV10", "program": "dft", "energy_above_hull_meV_per_atom": 0, "magnetic_order": "none"}, "notes_on_the_results": {"notes": ["Without the coupling, the valence edge at Γ is a threefold level. With it, the second pair of levels there lies under 1 meV lower than the first, and the third 24 meV lower. The closest fit to one threefold level has a split-off energy of 24 meV. That doesn't count as a value, since without the coupling another level lies only 23 meV beyond it, and may be among those pairs.", "Without the coupling, the conduction edge isn't a threefold level that lies clear of the other bands, so it gets no split-off energy.", "Spins at the valence edge: the band's two branches lie within 1 meV of each other. At Γ the level is fourfold, or nearly, so no one linear coefficient describes it.", "Spins at the conduction edge: the band's two branches lie within 1 meV of each other. At Γ the level is fourfold, or nearly, so no one linear coefficient describes it."]}, "run_times": {"this_property": ["r²SCAN single point (72 atoms, 4 k-points): 56 s on 4 vCPUs (Intel Xeon).", "r²SCAN single point (72 atoms, 3×3×3 k-mesh): 40 s on 16 vCPUs (Intel Xeon).", "r²SCAN single point with band energies, 3 runs (72 atoms, 4 k-points): from 26 s (bands at 2 k-points) to 61 s (bands at 6 k-points) on 16 vCPUs (Intel Xeon), summing to 2.2 min.", "r²SCAN+SOC single point with band energies (72 atoms, 4 k-points, with a search for the band edges over many further k-points): 37 min on 16 vCPUs (Intel Xeon).", "Together these used 11 vCPU-hours."]}}